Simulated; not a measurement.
{"material": "amorphous SiO₂/largely crystalline HfO₂ with an oxide layer of 75% Ac and 25% Pm", "family": "dipole layers between amorphous silica and largely crystalline hafnia", "design": {"dopant": "Ac", "codopant": "Pm", "share": 25}, "added_cations_1e14_per_cm2": {"Ac": 5.44, "Pm": 1.81}, "method": "Learned potentials made this structure. NEP89 quenched the two films, and PET-MAD relaxed them, and then, with every mass set to 25 u, melted the middle of the stack at 5000 K, held it at 3200 K for 4.5 ps, cooled it to 1400 K in 9 ps and then to 100 K, and relaxed it. r²SCAN in our DFT code at 500 eV (PAW, Γ point, dipole correction) then relaxed it for up to 12 steps, towards 0.12 eV/Å. Atoms tagged 0 stayed where the potentials put them, and those tagged 2 moved as one body. The undoped stacks' and crystalline oxides' values were calculated beforehand in our DFT code, with the same PAW files. A threshold shift is the vacuum step of a blank, which is the same stack with a layer of HfO₂, less this stack's. The learned potential is poor for open 4f shells, so it melted La in place of Pm, and only the DFT relaxation tells the two apart. There Pm is trivalent, with its 4f electrons held in the core, so their levels are left out of the gap.", "check_against_measurements": "This method missed its check: for six elements, differences between mean shifts were 0.32 V off, where 0.25 was allowed and predicting no change gives 0.44. That supports a large change's direction, and not its size. The other quantities are unchecked. No measured shift was compared for Ac. No measured shift was compared for Pm.", "limits": "There is no silicon channel, gate metal or fixed charge, and the layer was put at the interface by hand. The potentials have no explicit long-range electrostatics. PET-MAD's energies favour large dipoles more than r²SCAN's do, so it probably exaggerates differences between layers. The slab's free faces can set its gap. The melt's height is fixed by an assumed volume for each oxide, which the added thickness mostly repeats.", "note": "This is one small glass. Its step scatters from glass to glass by 0.6 to 1.2 V, depending on the layer, so only the mean of many is a prediction. A state's shares are as our DFT code divides it among the atoms, and another division would give other shares.", "caution": "Some of these results are doubtful; see the notes after them.", "zero_of_the_shifts": "The blank only adds HfO₂ to HfO₂, which should shift nothing, yet its vacuum step lies 0.26 ± 0.05 V from that of the stack with no layer, for an unknown cause. So the zero of these shifts is unsure by about that much, and those from the blank were mostly more negative than the measured ones.", "threshold_shift_of_all_cells_V": {"mean": -0.536, "standard_error": 0.059, "cells": 127, "mean_from_the_stack_with_no_layer": -0.267}, "r2SCAN": {"vacuum_step_hafnia_less_silica_eV": -1.895, "slab_gap_eV": 3.704, "highest_filled_state_shares": {"Si": 0.03, "O": 0.92, "Hf": 0.0, "Pm": 0.0, "Ac": 0.05}, "lowest_empty_state_shares": {"Si": 0.0, "O": 0.4, "Hf": 0.59, "Pm": 0.0, "Ac": 0.01}, "threshold_shift_V": -0.018, "largest_force_left_eV_per_angstrom": 0.107, "dopants": {"Ac": {"effective_coordination_number": 5.6, "oxygen_bond_angstrom": 2.561, "share_of_its_oxygens_on_Si": 0.39, "share_of_its_oxygens_on_Hf": 0.67}, "Pm": {"effective_coordination_number": 4.56, "oxygen_bond_angstrom": 2.313, "share_of_its_oxygens_on_Si": 0.36, "share_of_its_oxygens_on_Hf": 0.64}}, "Si_O_Si_bridges": 41, "oxygens_on_one_Si": 14, "O_O_bonds": 0}, "structure_from_the_learned_potentials": {"cell_angstrom": [10.5, 10.5, 30.0], "elements": "Si Si O O O O Si Si O Si Si Si O O Si O O O O O Si Si Si O Si Si O O Si Si O Si O O O O O Si Si O O O O O O O O O O O Si O Si O O O Si O O O Si O O O O O O O O Si Si O O O O O O O O Hf Hf O Hf Hf O O Hf O O Hf Hf O O O Hf O O O O O O O Hf O O Hf Hf Hf Hf O O Hf Hf O O O Hf Hf O O O O O O Hf O O Hf Hf O O O O Hf O O Hf O O O Hf O Hf O O Pm Ac O Ac Ac O O Ac O Ac Pm O O O O O O O Ac", "tags": "01010001011101111101010101100000111011110001101110110101101000011001101012222211222222211221121212121111111222211221222111212212121221111122111111111111111111111111", "positions_angstrom": [[0.085, 1.847, 6.38], [1.021, 8.067, 9.344], [5.733, 1.923, 9.042], [1.138, 2.284, 11.065], [9.48, 2.924, 5.749], [9.494, 8.159, 6.32], [8.336, 3.964, 6.376], [1.275, 8.452, 12.43], [6.788, 7.422, 6.09], [2.735, 1.976, 10.874], [6.843, 2.054, 10.224], [2.379, 2.674, 17.674], [6.843, 3.628, 5.801], [3.383, 6.187, 11.212], [4.787, 6.96, 11.236], [3.099, 3.025, 16.253], [5.858, 5.768, 11.236], [2.293, 9.514, 13.034], [8.656, 5.58, 6.271], [1.581, 6.908, 12.988], [0.212, 9.227, 6.671], [0.282, 3.619, 11.281], [4.4, 2.756, 8.647], [7.458, 10.355, 14.923], [8.275, 7.118, 6.752], [8.871, 7.164, 9.772], [10.264, 8.701, 12.9], [4.267, 8.167, 5.308], [3.259, 9.254, 6.059], [3.869, 7.798, 8.427], [1.657, 8.867, 5.948], [5.261, 3.991, 6.062], [7.521, 4.649, 12.913], [8.392, 5.925, 10.678], [1.331, 8.605, 10.827], [4.216, 2.88, 5.437], [5.016, 7.839, 12.544], [8.475, 0.65, 13.907], [7.255, 5.015, 11.309], [3.535, 3.141, 9.985], [1.594, 2.156, 5.831], [10.28, 0.24, 6.184], [2.362, 7.375, 8.855], [4.743, 7.9, 9.854], [3.061, 0.544, 10.289], [8.092, 7.309, 8.372], [6.186, 1.386, 11.521], [6.269, 9.557, 19.874], [8.323, 1.65, 9.61], [3.715, 9.208, 7.629], [8.59, 3.577, 13.615], [8.738, 8.523, 10.645], [5.203, 6.975, 5.988], [7.037, 3.632, 10.58], [8.313, 3.641, 7.956], [7.867, 7.74, 13.004], [8.772, 8.798, 12.257], [0.012, 2.103, 7.981], [10.418, 6.893, 9.433], [4.516, 6.73, 7.427], [3.172, 1.799, 6.108], [5.078, 5.465, 5.362], [3.427, 1.845, 7.719], [1.179, 4.932, 11.39], [9.856, 3.742, 9.993], [3.462, 0.288, 5.551], [4.916, 3.97, 7.674], [8.329, 10.334, 12.504], [9.966, 0.936, 14.393], [9.313, 2.744, 8.85], [2.35, 5.607, 12.271], [0.502, 9.185, 8.289], [2.579, 4.12, 18.459], [4.456, 4.512, 22.879], [1.979, 2.757, 24.636], [4.788, 6.262, 24.69], [10.038, 2.755, 24.691], [1.979, 6.26, 24.637], [3.341, 6.047, 20.934], [9.545, 7.999, 17.265], [3.345, 9.759, 23.163], [7.228, 9.761, 24.635], [5.933, 8.008, 24.265], [0.682, 4.504, 24.266], [4.456, 1.01, 22.88], [1.928, 8.01, 22.678], [0.681, 8.006, 24.265], [4.45, 0.587, 14.169], [9.853, 9.882, 16.865], [0.684, 1.005, 24.266], [8.596, 9.758, 23.163], [0.586, 2.969, 20.332], [7.451, 7.955, 17.088], [9.708, 1.007, 22.878], [10.178, 0.791, 18.095], [7.178, 8.006, 22.678], [3.656, 8.878, 18.608], [1.979, 9.757, 24.636], [9.341, 7.968, 19.284], [7.23, 6.261, 24.638], [5.497, 4.089, 18.087], [2.907, 1.484, 18.714], [2.17, 4.523, 20.465], [6.328, 6.994, 19.594], [8.375, 2.774, 21.07], [7.778, 8.011, 20.52], [9.463, 4.428, 20.378], [3.344, 6.262, 23.164], [5.931, 1.008, 24.266], [4.787, 9.758, 24.69], [7.226, 2.757, 24.635], [4.173, 4.914, 16.798], [5.636, 0.146, 15.662], [10.039, 6.256, 24.688], [1.928, 4.509, 22.68], [0.568, 5.672, 20.185], [8.595, 2.755, 23.164], [8.595, 6.256, 23.163], [4.785, 2.762, 24.692], [4.507, 6.683, 17.65], [0.586, 0.038, 19.664], [8.419, 6.098, 21.095], [9.706, 4.504, 22.88], [3.187, 2.81, 21.059], [3.345, 2.761, 23.163], [7.178, 1.008, 22.679], [8.27, 4.431, 18.877], [5.93, 4.51, 24.267], [7.496, 1.008, 20.468], [7.176, 4.51, 22.68], [9.643, 6.774, 15.729], [1.928, 1.011, 22.678], [9.706, 8.007, 22.876], [5.721, 8.27, 18.07], [5.008, 8.576, 15.951], [5.917, 2.129, 15.78], [4.539, 0.229, 19.409], [1.126, 7.752, 17.735], [4.457, 8.01, 22.877], [10.038, 9.756, 24.69], [1.804, 1.321, 20.647], [0.83, 2.255, 17.306], [2.926, 8.094, 16.805], [5.713, 1.744, 20.068], [8.384, 1.374, 18.628], [7.391, 3.278, 17.009], [1.471, 8.069, 20.087], [2.364, 9.778, 16.01], [0.721, 5.303, 15.008], [6.65, 7.096, 14.766], [2.838, 4.666, 13.459], [9.952, 3.598, 12.713], [5.029, 3.028, 13.632], [5.519, 4.925, 15.352], [4.532, 10.148, 11.843], [1.806, 0.747, 14.506], [5.488, 10.48, 17.659], [8.909, 4.046, 15.108], [2.653, 6.192, 15.973], [8.528, 9.85, 21.089], [7.799, 2.163, 13.611], [3.264, 2.001, 12.418], [3.141, 10.188, 20.886], [5.956, 4.726, 20.319]]}, "structure_after_r2SCAN": {"cell_angstrom": [10.5, 10.5, 30.0], "elements": "Si Si O O O O Si Si O Si Si Si O O Si O O O O O Si Si Si O Si Si O O Si Si O Si O O O O O Si Si O O O O O O O O O O O Si O Si O O O Si O O O Si O O O O O O O O Si Si O O O O O O O O Hf Hf O Hf Hf O O Hf O O Hf Hf O O O Hf O O O O O O O Hf O O Hf Hf Hf Hf O O Hf Hf O O O Hf Hf O O O O O O Hf O O Hf Hf O O O O Hf O O Hf O O O Hf O Hf O O Pm Ac O Ac Ac O O Ac O Ac Pm O O O O O O O Ac", "tags": "01010001011101111101010101100000111011110001101110110101101000011001101012222211222222211221121212121111111222211221222111212212121221111122111111111111111111111111", "positions_angstrom": [[0.085, 1.847, 6.38], [1.041, 8.089, 9.344], [5.733, 1.923, 9.042], [1.189, 2.38, 11.126], [9.48, 2.924, 5.749], [9.494, 8.159, 6.32], [8.336, 3.964, 6.376], [1.259, 8.563, 12.397], [6.788, 7.422, 6.09], [2.781, 2.068, 10.912], [6.843, 2.213, 10.214], [2.643, 3.335, 17.616], [6.843, 3.628, 5.801], [3.452, 6.142, 11.244], [4.766, 7.061, 11.246], [3.454, 3.646, 16.252], [5.921, 5.951, 11.237], [2.245, 9.649, 13.026], [8.656, 5.58, 6.271], [1.596, 7.03, 12.954], [0.212, 9.227, 6.671], [0.338, 3.738, 11.243], [4.4, 2.756, 8.647], [7.709, 10.52, 14.756], [8.275, 7.118, 6.752], [8.912, 7.25, 9.75], [10.211, 8.692, 12.819], [4.267, 8.167, 5.308], [3.259, 9.254, 6.059], [3.869, 7.798, 8.427], [1.657, 8.867, 5.948], [5.261, 3.991, 6.062], [7.549, 4.751, 12.84], [8.469, 6.062, 10.737], [1.363, 8.684, 10.799], [4.216, 2.88, 5.437], [4.856, 7.984, 12.521], [8.737, 0.867, 13.771], [7.28, 5.147, 11.252], [3.546, 3.203, 9.965], [1.594, 2.156, 5.831], [10.28, 0.24, 6.184], [2.362, 7.375, 8.855], [4.73, 7.944, 9.834], [3.122, 0.622, 10.375], [8.092, 7.309, 8.372], [6.239, 1.677, 11.595], [6.466, 10.202, 19.835], [8.304, 1.707, 9.638], [3.715, 9.208, 7.629], [8.714, 3.829, 13.585], [8.818, 8.686, 10.496], [5.203, 6.975, 5.988], [7.03, 3.826, 10.411], [8.313, 3.641, 7.956], [7.632, 8.244, 12.779], [8.797, 9.062, 12.083], [0.012, 2.103, 7.981], [10.444, 6.916, 9.419], [4.516, 6.73, 7.427], [3.172, 1.799, 6.108], [5.078, 5.465, 5.362], [3.427, 1.845, 7.719], [1.244, 5.047, 11.256], [9.886, 3.76, 9.967], [3.462, 0.288, 5.551], [4.916, 3.97, 7.674], [8.64, 10.663, 12.298], [10.239, 1.092, 14.256], [9.313, 2.744, 8.85], [2.319, 5.697, 12.262], [0.502, 9.185, 8.289], [2.784, 4.794, 18.398], [4.684, 5.299, 22.817], [2.207, 3.544, 24.574], [5.016, 7.049, 24.628], [10.266, 3.542, 24.629], [2.207, 7.046, 24.575], [3.581, 6.779, 20.892], [9.795, 8.628, 17.266], [3.573, 10.546, 23.102], [7.456, 10.547, 24.573], [6.161, 8.795, 24.203], [0.91, 5.291, 24.204], [4.684, 1.797, 22.818], [2.156, 8.796, 22.616], [0.909, 8.792, 24.203], [4.66, 0.931, 14.22], [10.069, 10.53, 16.892], [0.912, 1.792, 24.204], [8.824, 10.545, 23.101], [0.828, 3.736, 20.336], [7.707, 8.618, 17.232], [9.936, 1.793, 22.816], [10.373, 1.532, 17.997], [7.406, 8.792, 22.616], [3.818, 9.513, 18.57], [2.207, 10.544, 24.574], [9.632, 8.722, 19.289], [7.458, 7.048, 24.576], [5.724, 4.669, 18.128], [3.159, 2.174, 18.678], [2.37, 5.283, 20.389], [6.562, 7.652, 19.624], [8.557, 3.574, 20.98], [8.013, 8.755, 20.445], [9.685, 5.205, 20.228], [3.572, 7.048, 23.102], [6.159, 1.795, 24.204], [5.015, 10.545, 24.628], [7.454, 3.544, 24.573], [4.436, 5.522, 16.787], [5.962, 0.566, 15.617], [10.267, 7.043, 24.626], [2.156, 5.295, 22.618], [0.8, 6.44, 20.134], [8.823, 3.542, 23.102], [8.823, 7.043, 23.101], [5.013, 3.548, 24.63], [4.698, 7.235, 17.759], [0.796, 0.851, 19.582], [8.665, 6.847, 21.032], [9.934, 5.291, 22.818], [3.437, 3.596, 21.004], [3.573, 3.547, 23.101], [7.406, 1.794, 22.617], [8.766, 5.159, 18.578], [6.158, 5.296, 24.205], [7.73, 1.786, 20.387], [7.403, 5.297, 22.618], [9.696, 7.341, 15.733], [2.156, 1.797, 22.617], [9.934, 8.794, 22.814], [5.896, 8.851, 18.082], [5.277, 9.04, 15.997], [6.306, 2.528, 15.691], [4.78, 0.855, 19.343], [1.334, 8.253, 17.652], [4.685, 8.797, 22.815], [10.266, 10.543, 24.628], [2.059, 2.091, 20.569], [1.089, 2.967, 17.22], [3.154, 8.629, 16.748], [5.915, 2.388, 20.033], [8.571, 2.125, 18.528], [7.493, 3.981, 16.924], [1.705, 8.848, 20.014], [2.547, 10.258, 15.949], [0.903, 5.724, 15.213], [7.176, 7.574, 14.913], [2.7, 4.792, 13.528], [10.06, 3.841, 12.687], [5.111, 3.34, 13.655], [5.927, 5.422, 15.492], [4.685, 10.295, 11.909], [1.987, 0.978, 14.245], [5.68, 11.056, 17.604], [9.006, 4.443, 15.046], [2.951, 6.73, 15.898], [8.725, 10.626, 21.036], [8.051, 2.364, 13.603], [3.329, 2.148, 12.456], [3.36, 10.924, 20.863], [6.033, 5.444, 20.328]]}, "notes_on_the_results": {"known_limit": "Where our DFT code holds a lanthanide's 4f shell in the core, it uses pslibrary's PAW files with an added f projector. That projector was set by agreement with VASP, so a repeat in VASP isn't wholly independent. "}, "run_times": ["melt and quench of 2 cells with the learned potential PET-MAD, 64 runs (164 atoms): 2,032 to 6,404 s each on 4 vCPUs (AMD EPYC, Intel Xeon).", "r²SCAN relaxation in our DFT code, 127 runs (164 atoms): 385 to 2,608 s each on 16 vCPUs (AMD EPYC, Intel Xeon).", "HSE06 single point in our DFT code, 4 runs (164 atoms): 927 to 1,540 s each on 16 vCPUs (AMD EPYC)."]}